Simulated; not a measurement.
{"film": "amorphous In–Ga oxide (In:Ga = 1:5)", "defect": "an oxygen vacancy", "method": "Plane-wave PAW DFT in VASP 6.6.1, with the potentials In_d, Ga_d_GW, Zn, O and H, at 450 eV, in a periodic amorphous cell of about 72 metal atoms, made self-consistent at the one k-point (¼, ¼, ¼). Each run begins with a rough one in PBEsol, which in a charged cell gives a BRMIX warning, as it starts from neutral atoms. Every run is a single point at a structure that r²SCAN relaxed in our DFT code, in a cell that a learned potential had quenched. A defect's structure is a minimum from a search about one site. It needn't be the lowest there, nor its charge the stable one. The cell has one defect for about 100 O, and a uniform background cancels any charge. Its O are matched to the perfect film's by the least movement, which also names any vacant site, and a distance from the defect is from the nearest of that site and its H. r²SCAN and LAK are meta-GGAs, and HSE06 is a screened hybrid. A shift is a core electron's binding energy, as XPS sees it, less its element's mean in the perfect cell. An initial-state shift has no hole, and is that of the depth of r²SCAN's 1s level, for the metals too. A shift with the hole comes from the cost in total energy of taking an electron from one atom's O 1s, In 3d, Ga 2p or Zn 2p shell and out of the cell, while the valence electrons relax, without spin, and the atoms and the other core electrons are held. That cost less the 1s level's depth is set against its mean over eight O, or two atoms of that metal, drawn at random from the perfect cell, and the difference is added to the initial-state shift. A defect's cell is aligned with the perfect one on the levels of the half of the atoms that lie furthest from the defect. The atoms described are any hydroxyl's O, the nearest metal to any H on metal and, where electrons are trapped, the nearby metal or pair of metals whose spheres gain most s electrons in r²SCAN. Beside an H, those must also match the metals that hold the electrons in our DFT code. If that leaves no O or no metal, the most changed one is added, which is that within 4 Å whose 1s level the defect moves most, up or down. In, Ga and Zn count as bonded to O within 2.65, 2.35 and 2.5 Å, and to H within 2.45, 2.2 and 2.25, and H to O within 1.3.", "film's_making": "The film is modelled by 8 cubic, periodic and stoichiometric cells of 180 atoms, with no surface and no hydrogen of their own. A learned potential cooled each from a melt, at 10 K/ps from 1,900 to 700 K, at no pressure. r²SCAN relaxed the cells to zero pressure, though a cube keeps a shear stress of about 1 GPa, and aged them: it put a vacancy (neutral, and +2) or a proton at each O, or a hydride beside each metal atom, relaxed, undid that and relaxed again, and kept any form that was over 0.04 eV lower with no O–O or metal–metal bond. A wider search can still find lower ones. A sputtered or ALD film isn't made so, and its structure may differ.", "known_errors": "An initial-state shift can have the wrong sign beside a defect: in our first 450 or so defects, r²SCAN's hole added 0.4 to 1.0 eV at a hydroxyl, and took 0.3 to 1.0 eV from a metal with trapped electrons, 0.2 ± 0.1 from a hydride's metal and 0.1 ± 0.2 from an O beside a vacancy. Beside a charged defect that was alone, with no free carriers, the shifts would be roughly 0.2 eV higher for each positive charge and lower for each negative one, which can be 100% of them, and that isn't added. The few drawn atoms leave the zero of the shifts with a hole unsure by about 0.04 eV, or 8% of a shift of 0.5 eV. In five defects' cells, a cutoff of 600 eV or four k-points moved r²SCAN's shifts by at most 0.01 eV, or 2% of their mean size. Between gases, such shifts were within about 5% of those of PySCF with all electrons, though each metal had only two or three gases. No larger cell was tried, and no second code has repeated a film.", "lab_check": "Against hydroxyls' measured O 1s shifts in eight crystalline hydroxides and oxyhydroxides, r²SCAN's were 14% (0.16 eV) off on average, mostly too small, which passes our bar of 25%. LAK's and HSE06's were 12% off. In amorphous InGaZnO₄, ZnGa₂O₄ and ZnAl₂O₄, seven separations of O 1s from a metal's line, less the same in that metal's own oxide, were 92% (0.23 eV) off in r²SCAN, which misses that bar, though the sources themselves scatter by 0.1 to 0.3 eV. The shifts of metal–metal bonds in GaSe and InSe had the right sign and were 33% too small, but are too few for a test. No shift at a vacancy or a hydride was checked.", "series": "XPS shifts: oxygen vacancies in amorphous In–Ga oxide (In:Ga = 1:5)", "cell": {"name": "cell 3, site 151", "atoms_with_no_defect": "In12 Ga60 O108", "side_Å": 13.06, "film's_density_g/cm³": 5.5}, "charge": "0", "metals_about_the_vacant_site_in_the_perfect_film": "Ga3", "atoms_within_4_Å_of_the_defect_or_described_below,_by_their_numbers_in_this_cell,_xyz_in_Å": "the vacant site: 0.00 0.00 0.00; Ga 33: -0.97 1.10 0.44; Ga 29: 1.33 0.92 -0.30; Ga 53: -0.40 -1.54 1.66; O 138: -1.27 0.11 1.97; O 162: -0.75 -2.53 0.20; O 127: 2.21 0.03 -1.65; O 82: 1.29 -1.29 2.21; O 131: 2.20 1.46 1.30; O 154: -2.73 1.17 -0.31; O 116: 1.18 2.61 -1.22; O 151: -0.76 2.99 0.67; O 144: -0.90 1.36 -2.94; In 10: 1.40 0.61 3.10; Ga 27: -2.43 1.93 -2.01; Ga 40: 0.36 -3.64 -0.75; O 150: 1.83 -2.87 -1.60; Ga 55: 0.85 2.24 -2.95", "atoms": [{"line": "O 1s of atom 150", "is": "the most changed O within 4 Å", "neighbours_(and_how_many_O_each_metal_has)": "Ga at 1.86 Å (4 O), Ga at 1.93 Å (5 O), In at 2.06 Å (5 O)", "from_the_defect_Å": 3.76, "in_the_perfect_film": "Ga at 1.86 Å (4 O), Ga at 1.86 Å (4 O), In at 2.13 Å (5 O)", "moved_from_there_Å": 0.29, "initial-state_shift_in_r²SCAN_eV": -0.22, "of_which_the_change_from_the_perfect_film_eV": -0.59, "shift_with_the_hole_eV": {"r²SCAN": -0.27, "LAK": -0.27, "HSE06": -0.27}}, {"line": "Ga 2p of atom 29", "is": "a metal with a share of the trapped electrons", "neighbours": "O at 1.84, 1.90 and 1.94 Å; nearest metal Ga at 2.42 Å", "from_the_defect_Å": 1.64, "in_the_perfect_film": "O at 1.81, 1.83, 1.84 and 1.90 Å; nearest metal Ga at 3.04 Å", "moved_from_there_Å": 0.33, "s_electrons_gained_in_r²SCAN": 0.09, "initial-state_shift_in_r²SCAN_eV": 0.09, "of_which_the_change_from_the_perfect_film_eV": -0.06, "shift_with_the_hole_eV": {"r²SCAN": -0.29, "LAK": -0.34, "HSE06": -0.31}}, {"line": "Ga 2p of atom 33", "is": "a metal with a share of the trapped electrons", "neighbours": "O at 1.85, 1.91 and 1.92 Å; nearest metal Ga at 2.42 Å", "from_the_defect_Å": 1.53, "in_the_perfect_film": "O at 1.81, 1.81, 1.85 and 1.86 Å; nearest metal Ga at 2.79 Å", "moved_from_there_Å": 0.37, "s_electrons_gained_in_r²SCAN": 0.09, "initial-state_shift_in_r²SCAN_eV": 0.23, "of_which_the_change_from_the_perfect_film_eV": 0.18, "shift_with_the_hole_eV": {"r²SCAN": -0.14, "LAK": -0.18, "HSE06": -0.17}}], "other_atoms_within_4_Å": {"columns": "the atom (and its neighbours), its distance from the defect in Å, its initial-state shift in r²SCAN, and the change in that from the perfect film, in eV", "rows": ["Ga 53 (4 O, was 5 O) 2.30 0.04 0.28", "O 138 (InGa2) 2.35 0.22 0.31", "O 162 (Ga3) 2.65 0.03 0.21", "O 127 (InGa2) 2.76 0.04 -0.21", "O 82 (InGa2) 2.87 0.00 0.32", "O 131 (InGa2) 2.94 0.04 -0.22", "O 154 (Ga3) 2.98 0.72 -0.09", "O 116 (Ga3) 3.12 0.19 -0.44", "O 151 (Ga3) 3.16 0.16 -0.17", "O 144 (Ga3) 3.36 0.94 0.00", "In 10 (5 O) 3.45 -0.18 0.04", "Ga 27 (4 O) 3.69 0.41 0.01", "Ga 40 (4 O) 3.73 -0.32 -0.12", "Ga 55 (4 O) 3.80 0.43 -0.12"]}, "initial-state_shifts_in_r²SCAN_of_the_cell's_107_O": {"mean_change_from_the_perfect_film_of_the_10_within_4_Å_eV": -0.09, "greatest_eV": {"here": 0.94, "at_the_same_sites_in_the_perfect_film": 0.94}, "number_over_+0.8_eV": {"here": 1, "at_the_same_sites_in_the_perfect_film": 2}}, "mean_seconds_for_one_hole_on_16_vCPUs,_with_the_last_two_starting_from_r²SCAN's_orbitals": {"the start in PBEsol": 510, "r²SCAN": 507, "LAK": 591, "HSE06": 3374}, "run_times": ["r²SCAN ground state, with core levels and field gradients, in VASP, 2 runs (179 to 180 atoms): 630 to 642 s each on 16 vCPUs (AMD EPYC, Intel Xeon).", "single points with a core hole in r²SCAN, then LAK, then HSE06, in VASP, 3 runs (179 atoms): 3,519 to 5,852 s each on 16 vCPUs (AMD EPYC, Intel Xeon).", "LAK ground state, with core levels and field gradients, in VASP (179 atoms): 841 s on 16 vCPUs (AMD EPYC).", "HSE06 ground state, with core levels and field gradients, in VASP (179 atoms): 3,321 s on 16 vCPUs (Intel Xeon)."]}